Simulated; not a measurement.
{"formula": "Sr2LaN2", "space_group": "R-3m", "property": "Bader charges", "method": {"name": "r²SCAN+rVV10, with Bader's analysis of the density", "program": "our DFT code", "known_error": "In our tests on over 100 crystals, our DFT code's and VASP's mean charges of an element differed by 0.01 e in the median, and by about 0.3 e at most, in perchlorates, where our DFT code's match a calculation with all the electrons."}, "notes": ["A Bader charge is not an oxidation state: in a salt it's usually smaller, and in an alloy it also counts how the atoms share the space.", "Our own script averages the atoms' charges, and gives any maximum of the density on a bond between two like atoms of a non-metal or metalloid to those atoms.", "Electrons between the atoms, as in an electride, count as an atom's unless the density has a maximum there."], "structure": {"cell": {"a": 3.778, "c": 30.06}, "sites": [["Sr", "6c", 0, 0, 0.2372], ["La", "3a", 0, 0, 0], ["N", "6c", 0, 0, 0.3835]], "relaxed_in": "r²SCAN+rVV10", "starting_structure": "a calculated one from the Alexandria database"}, "values": {"mean_charges_e": {"Sr": 1.0, "La": 1.81, "N": -1.9}, "mean_basin_volumes_Å3": {"Sr": 32.4, "La": 20.1, "N": 19.5}}, "ground_state": {"method": "r²SCAN+rVV10", "program": "our DFT code", "energy_above_hull_meV_per_atom": 12, "magnetic_order": "none"}, "run_times": {"this_property": ["Our DFT code, r²SCAN+rVV10 single point with Bader charges (5 atoms, 784 k-points): 14 s on 4 vCPUs (AMD EPYC)."]}}